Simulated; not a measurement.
{"material": "amorphous Hf₆₈Al₁₉Si₁₃ oxide", "family": "amorphous high-κ oxides", "design": {"base": "Hf", "second": "Al", "second_percent": 19, "third": "Si", "third_percent": 13, "fourth": null, "fourth_percent": 0, "nitrogen": 0}, "nominal_atomic_percent": {"Al": 6.54, "Hf": 23.41, "O": 65.58, "Si": 4.48}, "method": "One cell of this glass, which learned potentials quenched from the melt and DFT then relaxed. One cell's values scatter about the glass's. Springs kept the hot anions from pairing. So fast a quench leaves more disorder than a real glass has, and the composition may really crystallise or unmix. VASP then calculated the cells in r²SCAN+rVV10 at one k-point, without spin. A cell counts as relaxed if no force is over 0.15 eV/Å. A learned potential proposes how the ions follow a strain or a field, and directions in which it slides are pinned. That can leave one cell's modulus a fifth too high. The moduli are Voigt's averages, an upper bound. Neighbours are counted within 1.32 times the cation's usual distance to its three nearest anions, and their means are over the cations. The mean bond length averages each kind of bond's median. The formation energy is from the elements' crystals and molecules, whose runs had their own cutoff and k-meshes, with no correction. The electrons' responses are plain r²SCAN's. The spectrum is of independent electrons on a finer mesh, with the empty bands raised by HSE06's shift. Tauc's line is fitted where α is 30,000 to 200,000 per cm, and no gap is given where it ends well below the cells' lowest transitions. The index is at 633 nm, from ε∞ in a finite field, with that spectrum's dispersion.", "check_against_measurements": {"summary": "Against measurements on dense films and bulk glasses of oxides and oxynitrides, this method's mean error, and its root-mean-square error in a change, were: density 1% low and 5% (45 cases); Young's modulus 18% low and 21% (29 cases); index 1% high and 3% (34 cases); dielectric constant κ 3% low and 37% (76 cases); Tauc gap 13% low and 23% (31 cases, and 1 with no value). Over amorphous materials of all sorts, they were 1% high and 2% for 50 bond lengths, and 1% high and 13% for 53 coordination numbers. No formation energy or thermal conductivity was compared.", "properties": {"density": {"bar": "met", "least_change_taken_as_resolved": "12%"}, "Young's modulus": {"bar": "missed, with an error in a change of 21% (23% among films), against a bar of 11% and 64% for predicting no change", "least_change_taken_as_resolved": "26%"}, "refractive index": {"bar": "missed, with an error in a change of 4.1% among films, against a bar of 3.5% and 19% for predicting no change", "least_change_taken_as_resolved": "7%"}, "dielectric constant κ": {"bar": "missed, with an error in a change of 37% (45% among films), against a bar of 15% and 90% for predicting no change", "least_change_taken_as_resolved": "57%"}, "Tauc gap": {"bar": "missed, with an error in a change of 23%, against a bar of 9% and 39% for predicting no change", "least_change_taken_as_resolved": "26%"}, "mean bond length": {"bar": "missed, with an error in a change of 2.7% among films, against a bar of 2% and 22% for predicting no change", "least_change_taken_as_resolved": "4%"}, "mean coordination number": {"bar": "missed, with an error in a change of 13% (15% among films), against a bar of 10% and 69% for predicting no change", "least_change_taken_as_resolved": "17%"}}}, "atoms_in_the_cell": {"Al": 8, "Hf": 23, "O": 66, "Si": 4}, "density_g_per_cm3": 7.494, "youngs_modulus_gpa": 139.189, "mean_coordination": 5.8, "mean_bond_length_angstrom": 2.014, "formation_energy_ev_per_atom": -3.503, "static_dielectric_constant": 14.832, "refractive_index": 1.952, "tauc_gap_ev": 5.645, "bulk_modulus_gpa": 113.558, "shear_modulus_gpa": 53.711, "electronic_dielectric_constant": 3.715, "hse06_gap_between_levels_at_gamma_ev": 5.418, "failures": [], "structure_from_the_learned_potential": {"cubic_cell_side_angstrom": 10.703, "positions_angstrom": {"Al": [[1.38, 3.244, 3.776], [10.306, 7.529, 1.027], [2.025, 1.902, 1.184], [7.727, 8.584, 1.859], [6.653, 5.774, 1.478], [8.736, 6.4, 4.0], [1.394, 8.255, 6.169], [9.908, 8.868, 3.861]], "Hf": [[4.939, 8.536, 3.303], [10.173, 0.991, 3.656], [0.09, 9.408, 8.894], [9.801, 4.367, 5.876], [2.307, 9.134, 1.381], [6.178, 5.118, 4.398], [6.608, 0.377, 4.469], [3.224, 0.192, 4.707], [6.801, 0.266, 8.577], [3.361, 5.247, 1.41], [8.507, 9.148, 6.448], [0.66, 1.232, 7.045], [0.007, 4.029, 0.896], [6.344, 3.443, 9.877], [6.032, 6.554, 7.756], [5.145, 8.443, 10.37], [2.572, 3.73, 9.068], [3.293, 5.037, 6.08], [8.861, 5.582, 9.237], [3.317, 9.653, 7.95], [1.467, 6.432, 3.807], [4.642, 2.775, 3.058], [2.482, 6.951, 9.44]], "O": [[7.171, 0.019, 6.591], [7.622, 5.636, 2.908], [9.038, 3.36, 1.758], [6.838, 9.5, 3.046], [7.855, 1.927, 9.298], [9.149, 7.723, 2.621], [2.609, 5.459, 8.031], [5.731, 6.982, 4.114], [2.121, 0.247, 0.898], [10.483, 2.827, 4.655], [3.104, 8.902, 10.01], [8.025, 5.095, 5.354], [3.36, 3.028, 1.552], [2.941, 9.457, 3.352], [9.542, 2.516, 7.166], [1.695, 4.495, 5.0], [4.413, 3.834, 9.906], [7.098, 4.842, 8.368], [4.308, 4.253, 4.393], [2.711, 9.398, 6.071], [9.699, 3.634, 9.681], [0.789, 8.267, 10.483], [10.519, 9.372, 6.884], [1.02, 7.519, 2.081], [0.61, 8.138, 4.611], [1.467, 2.825, 7.655], [5.613, 1.966, 5.554], [8.917, 8.659, 0.469], [6.583, 2.453, 0.993], [4.354, 7.569, 8.36], [10.28, 5.636, 4.279], [3.692, 0.801, 6.819], [5.244, 4.84, 2.017], [8.788, 7.846, 4.997], [6.909, 9.661, 10.328], [6.957, 7.343, 9.533], [10.239, 0.912, 8.909], [8.164, 1.275, 3.013], [5.272, 5.561, 6.258], [9.934, 5.87, 0.407], [5.016, 0.856, 3.253], [5.102, 9.779, 4.938], [5.065, 10.066, 8.817], [4.384, 9.092, 1.388], [3.297, 6.647, 2.819], [7.315, 4.965, 0.092], [6.708, 3.224, 3.436], [5.665, 1.966, 8.269], [4.066, 6.62, 0.07], [8.555, 9.734, 8.595], [1.583, 8.094, 7.981], [2.425, 6.821, 5.627], [6.406, 7.525, 1.343], [1.048, 0.609, 5.144], [9.944, 5.316, 7.588], [1.886, 5.251, 10.489], [1.346, 2.806, 10.54], [0.711, 2.207, 2.357], [8.983, 10.326, 4.75], [7.041, 7.915, 6.937], [10.626, 10.047, 2.704], [2.838, 2.124, 3.991], [9.355, 7.588, 9.002], [3.876, 3.385, 7.201], [1.657, 10.679, 8.384], [1.403, 4.665, 2.409]], "Si": [[7.66, 2.638, 2.214], [4.747, 2.058, 6.912], [9.368, 2.286, 8.798], [8.097, 8.541, 9.717]]}}, "structure_relaxed_by_dft": {"cubic_cell_side_angstrom": 10.675, "positions_angstrom": {"Al": [[1.376, 3.233, 3.77], [10.273, 7.515, 1.039], [2.023, 1.901, 1.164], [7.697, 8.565, 1.854], [6.639, 5.75, 1.482], [8.718, 6.37, 3.995], [1.379, 8.243, 6.157], [9.882, 8.845, 3.851]], "Hf": [[4.904, 8.475, 3.295], [10.15, 0.98, 3.607], [0.087, 9.412, 8.887], [9.848, 4.362, 5.857], [2.282, 9.111, 1.386], [6.185, 5.081, 4.413], [6.583, 0.358, 4.461], [3.209, 0.185, 4.691], [6.786, 0.269, 8.56], [3.357, 5.233, 1.395], [8.494, 9.124, 6.431], [0.634, 1.213, 6.995], [0.019, 4.03, 0.884], [6.317, 3.438, 9.843], [6.003, 6.54, 7.754], [5.119, 8.432, 10.347], [2.552, 3.72, 9.026], [3.29, 5.026, 6.067], [8.833, 5.58, 9.223], [3.312, 9.63, 7.932], [1.484, 6.423, 3.802], [4.628, 2.765, 3.044], [2.455, 6.932, 9.414]], "O": [[7.142, 0.015, 6.571], [7.609, 5.604, 2.906], [9.019, 3.351, 1.75], [6.815, 9.47, 3.045], [7.833, 1.932, 9.28], [9.122, 7.702, 2.616], [2.594, 5.453, 8.01], [5.753, 6.952, 4.118], [2.128, 0.253, 0.879], [10.457, 2.781, 4.651], [3.08, 8.88, 9.98], [8.048, 5.066, 5.351], [3.352, 3.02, 1.532], [2.918, 9.423, 3.345], [9.511, 2.503, 7.151], [1.652, 4.47, 5.029], [4.386, 3.853, 9.878], [7.071, 4.825, 8.349], [4.277, 4.263, 4.367], [2.702, 9.371, 6.058], [9.683, 3.636, 9.662], [0.77, 8.277, 10.477], [10.5, 9.386, 6.859], [1.024, 7.471, 2.073], [0.613, 8.118, 4.595], [1.452, 2.812, 7.603], [5.604, 1.988, 5.531], [8.889, 8.632, 0.47], [6.55, 2.447, 0.986], [4.329, 7.558, 8.33], [10.272, 5.619, 4.233], [3.697, 0.792, 6.793], [5.231, 4.817, 2.002], [8.781, 7.813, 4.996], [6.895, 9.643, 10.314], [6.938, 7.318, 9.517], [10.214, 0.911, 8.915], [8.136, 1.256, 2.991], [5.265, 5.532, 6.253], [9.901, 5.868, 0.408], [4.991, 0.844, 3.256], [5.077, 9.734, 4.927], [5.051, 10.044, 8.814], [4.362, 9.073, 1.388], [3.331, 6.669, 2.805], [7.302, 4.952, 0.093], [6.691, 3.207, 3.43], [5.643, 1.96, 8.257], [4.049, 6.608, 0.057], [8.536, 9.72, 8.571], [1.55, 8.077, 7.966], [2.429, 6.81, 5.62], [6.377, 7.499, 1.35], [1.051, 0.581, 5.096], [9.935, 5.309, 7.577], [1.861, 5.236, 10.471], [1.342, 2.797, 10.493], [0.707, 2.212, 2.331], [8.979, 10.299, 4.735], [7.024, 7.898, 6.943], [10.617, 9.997, 2.661], [2.825, 2.124, 3.971], [9.334, 7.58, 8.965], [3.854, 3.378, 7.194], [1.649, 10.665, 8.346], [1.432, 4.652, 2.423]], "Si": [[7.641, 2.625, 2.2], [4.736, 2.059, 6.89], [9.347, 2.285, 8.787], [8.074, 8.524, 9.692]]}}, "run_times": ["melt and quench on the learned potential PET-MAD-S 1.6 (with VASP's single points, to correct its pressure), 6 runs (96 to 102 atoms): 7,117 to 7,586 s each on 4 vCPUs (AMD EPYC).", "r²SCAN+rVV10 relaxation in VASP, 6 runs (96 to 102 atoms): 262 to 617 s each on 16 vCPUs (AMD EPYC, Intel Xeon).", "r²SCAN response to a field in VASP, 4 runs (96 to 102 atoms): 1,375 to 2,341 s each on 16 vCPUs (AMD EPYC).", "r²SCAN+rVV10 force constants in VASP, 4 runs (96 to 102 atoms): 711 to 1,294 s each on 16 vCPUs (AMD EPYC).", "r²SCAN+rVV10 elastic constants in VASP, 6 runs (96 to 102 atoms): 1,324 to 2,202 s each on 16 vCPUs (AMD EPYC, Intel Xeon).", "HSE06 levels in VASP, 4 runs (96 to 102 atoms): 158 to 282 s each on 16 vCPUs (AMD EPYC).", "r²SCAN optical spectrum in VASP, 4 runs (96 to 102 atoms): 450 to 1,132 s each on 16 vCPUs (AMD EPYC, Intel Xeon)."]}